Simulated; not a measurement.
{"formula": "La2Ir5Zn5", "space_group": "Pmmm", "property": "plasma frequency and Fermi velocity", "method": {"name": "r²SCAN", "program": "The DFT code and BoltzTraP2 26.3.1", "known_error": "In our tests on 28 metals, its plasma frequencies missed the measured ones by 13% in the median and were mostly too high, most of all in the magnets Fe and FeSn, at 1.7 and 2.6 times the measured."}, "notes": ["BoltzTraP2 interpolated the bands from 8211 irreducible k-points. The sums over the Fermi surface are at 300 K, without spin–orbit coupling. The plasma frequency is Drude's, unscreened. All electrons are taken to have one mean free path λ, which isn't calculated. Correlations that make electrons heavier are left out."], "structure": {"cell": {"a": 4.036, "b": 5.591, "c": 9.209}, "sites": [["La", "1a", 0, 0, 0], ["La", "1g", 0, 0.5, 0.5], ["Ir", "1d", 0.5, 0, 0.5], ["Ir", "4v", 0.5, 0.255, 0.2498], ["Zn", "1f", 0.5, 0.5, 0], ["Zn", "2q", 0, 0, 0.3312], ["Zn", "2r", 0, 0.5, 0.168]], "relaxed_in": "r²SCAN", "starting_structure": "a calculated one from the Alexandria database"}, "values": {"plasma_frequency_eV": 4.44, "rms_fermi_velocity_1e5_m_per_s": 4.65, "resistivity_times_mean_free_path_1e-16_ohm_m2": 13.1, "lowest_plasma_frequency_eV": 2.92, "highest_plasma_frequency_eV": 6.16, "resistivity_times_mean_free_path_along_best_axis_1e-16_ohm_m2": 7.56, "resistivity_times_mean_free_path_along_worst_axis_1e-16_ohm_m2": 24.9}, "ground_state": {"method": "r²SCAN", "program": "dft", "energy_above_hull_meV_per_atom": 26, "magnetic_order": "none"}, "notes_on_the_results": {"notes": ["The plasma frequency is 6.16 eV along a, 3.58 along c and 2.92 along b, with a root mean square of 4.44. On their own k-mesh, these sums have 0.60 states per eV and atom at the Fermi level.", "The resistivity times λ is 7.56 × 10⁻¹⁶ Ω m² along a, 17.8 along c and 24.9 along b, with a harmonic mean of 13.1."]}, "run_times": {"this_property": ["r²SCAN single point with band energies, 19 runs (12 atoms, 210 k-points): from 11 s (bands at 75 k-points) to 50 s (bands at 1,173 k-points) on 16 vCPUs, summing to 10 min.", "BoltzTraP2, band interpolation and Boltzmann transport, 5 runs (12 atoms): from 5 s (10 bands, 75 irreducible k-points) to 67 s (11 bands, 2,976 irreducible k-points) on 4 vCPUs (AMD EPYC), summing to 97 s.", "BoltzTraP2, band interpolation and Boltzmann transport (12 atoms, 11 bands, 8,211 irreducible k-points): 4.1 min on 32 vCPUs (AMD EPYC).", "Together these used 5.0 vCPU-hours."]}}